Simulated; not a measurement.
{"formula": "K2FeCl5·H2O", "space_group": "Pnma", "property": "effective masses", "method": {"name": "r²SCAN+U without spin–orbit coupling or phonons, as the bare bands' conductivity masses, averaged over each edge's carriers at 300 K", "program": "The DFT code and BoltzTraP2 26.3.1"}, "notes": ["A carrier's mass is the harmonic mean over directions.", "The distance to the next band is the least at one k-point, among the states within 0.1 eV of the edge.", "The moments are held in their order, which a real crystal may have lost at 300 K. Another order, even of nearly the same energy, can halve or double a heavy mass.", "Values are capped at 50 mₑ. A heavier mass is only rough, and the interpolation's noise can make it far too light.", "These masses can depend strongly on the U, and with the same U two codes differed by a quarter in one of our tests. Real carriers in such a crystal may hop as small polarons, which are left out.", "Coordinates of k are in the reciprocal axes of the conventional cell.", "The remaining notes are on the crystal's structure and ground state.", "In our tests on five chlorides and bromides, the gap in r²SCAN with a U was up to 1.5 eV too narrow.", "r²SCAN+U can choose the wrong magnetic order, or give one to a crystal that really has none."], "caution": "Some of these results are doubtful; see the notes after them.", "structure": {"cell": {"a": 13.613, "b": 9.428, "c": 7.325}, "sites": [["K", "8d", 0.1497, 0.0022, 0.1304], ["Fe", "4c", 0.3906, 0.25, 0.1947], ["O", "4c", 0.0167, 0.25, 0.4608], ["H", "8d", 0.0371, 0.1664, 0.5301], ["Cl", "4c", 0.2495, 0.25, 0.3797], ["Cl", "4c", 0.2923, 0.25, 0.9232], ["Cl", "4c", 0.4924, 0.25, 0.4654], ["Cl", "8d", 0.1008, 0.4973, 0.6912]], "relaxed_in": "r²SCAN+U (U = 2.5 eV on Fe)", "starting_structure": "a measured one from the Crystallography Open Database"}, "values": {"electron_mass_mₑ": "over 50", "electron_masses_by_direction_mₑ": {"along b": "over 50", "along a": "over 50", "along c": "over 50"}, "electron_density_of_states_mass_mₑ": 23, "effective_density_of_conduction_states_at_300_K_per_cm3": 2.7e+21, "conduction_bottom_at": "zone-boundary point k = (0, 0.5, 0)", "distance_to_the_next_conduction_band_of_its_spin_eV": 0.0, "hole_mass_mₑ": 7.8, "hole_masses_by_direction_mₑ": {"along b": 3.6, "along a": 12, "along c": 39}, "hole_density_of_states_mass_mₑ": 6.6, "effective_density_of_valence_states_at_300_K_per_cm3": 4.3e+20, "valence_top_at": "zone-boundary point k = (0, 0.5, 0)", "distance_to_the_next_valence_band_of_its_spin_eV": 0.0}, "ground_state": {"method": "r²SCAN+U", "program": "dft", "energy_above_hull_meV_per_atom": 0, "magnetic_order": "antiferromagnetic"}, "notes_on_the_results": {"notes": ["Electrons, whose edge lies at the zone-boundary point k = (0, 0.5, 0): 210 mₑ along b, 230 along a and 700 along c, with a harmonic mean of 280. Their density-of-states mass, with all bands and valleys, is 22.6 mₑ. At the edge's own wavevector, the next band of its spin lies 0.02 eV higher. Among the states within 0.1 eV of the edge, that vertical distance falls to zero."], "on_the_method": {"known_error": "We have no test on magnets or on bands as narrow as its electrons' and holes', whose masses depend strongly on the functional and the U, and whose real carriers often hop as small polarons."}}, "run_times": {"this_property": ["r²SCAN+U single point with band energies, 7 runs (44 atoms, 48 k-points, spin-polarised): from 62 s (bands at 5 k-points) to 9.0 min (bands at 160 k-points) on 16 vCPUs (AMD EPYC), summing to 39 min.", "BoltzTraP2, band interpolation and Boltzmann transport (44 atoms, 44 bands, 104 irreducible k-points): 7 s on 4 vCPUs (AMD EPYC).", "Together these used 11 vCPU-hours."]}}